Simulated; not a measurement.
{"fragment": "CH3", "formula": "CH3", "covered_by": "CH3*, 12 in the cell, or 8.6 a nm²", "face": "Al₃Ti(110)", "about": "Part of a network of reactions for the thermal atomic layer deposition of Al3Ti on itself. The slab was cut from the crystal at rev-vdW-DF2's lattice (a = 3.833, c = 8.610 Å), and is 8.1 Å thick, with its lowest 57% of atoms held and Al outermost. In rev-vdW-DF2 it had the lowest surface energy of 23 endings of 9 low-index faces that aren't polar, each in its smallest cell, at chemical potentials midway between those of the film's equilibria with its two neighbouring solids. In rev-vdW-DF2's tests of this slab with Cl, CO and an adatom, a finer k-mesh than the energies' moved an energy of adsorption by up to 0.03 eV (1.9%), a wider cell (where the site was the same) by 0.007 eV (0.5%), and more held layers by 0.07 eV (4.5%), where the percentages are of those energies' mean size.", "method": "Plane-wave PAW DFT in our DFT code. rev-vdW-DF2 made the structures and vibrations, from starts that learned potentials proposed, and r²SCAN+rVV10, optB88-vdW and RPBE are single points on those structures. optB88-vdW is close kin to rev-vdW-DF2, so their agreement shows little. RPBE has no dispersion, so it binds large fragments too weakly, to the slab and to each other. A star marks what is adsorbed. Energies are electronic, with no zero-point energy unless they say so. PET-MAD ran with D3 dispersion. The slab is Al66Ti18, with its lowest 48 atoms held, in a cell of 1.40 nm² by 25 Å, with a dipole correction. Its k-mesh is 2×2 shifted for structures and 3×3 shifted for energies, which are extrapolated from a Gaussian smearing of 0.2 eV. Each energy had a search for lower electronic states. rev-vdW-DF2's also tested for a magnet, and the other methods have spin only where it found one. In a bond or a structure the slab's atoms are marked (s) and the layer's (l), and z is from the slab's highest atom under the layer alone. Atoms count as bonded within 1.22 times the sum of their covalent radii plus 0.1 Å, and hollows of different stacking aren't told apart. Wavenumbers are with the slab held still, so by the reduced mass the stretch of a bond to one of its atoms is too low, by up to about half where that atom is much the lighter. The layer is held still too, so the stretch of a heavy atom's bond to one of its light atoms can be several times too low. The layer's copies are spectators, and whatever the equation names is added to them. Every structure has that same count, which stay whole on the slab but are arranged anew, and its energy is taken against the layer alone, as its own search arranged it, which needn't be the lowest way. What is added can squeeze the spectators into the rest of a small cell, which can cost more than on a wide face at this coverage. Only a metal atom that is added, bare or in a complex, may bond to spectators, and not if one of its ligands is their like. Any other bond to one counts as another species, and so as another step. Whether such a layer would form, or last at a process's temperature, isn't tested here.", "the_layer_alone_in_rev-vdW-DF2": {"copies_by_their_bonds": {"C to 1 Al": 12}}, "known_errors": ["Against 9 binding energies of H, O and small molecules on Ru, Rh and Ir, derived from measurements, the mean absolute error was 0.33 eV (29% of the mean size) in rev-vdW-DF2, 0.49 (43%) in r²SCAN+rVV10, 0.33 (29%) in optB88-vdW and 0.29 (25%) in RPBE. In rev-vdW-DF2, all of them were too strong. RPBE's error is mostly that of NH₃ and two alkanes, which it binds too weakly or not at all. In rev-vdW-DF2, 7 differences between them of over 0.2 eV (0.61 on average) were 25% off, and 100% had the right sign. So rev-vdW-DF2 missed our pass mark (0.2 eV and 25%, with differences under 50% off and 85% right in sign). Trends between faces are barely tested. No measured case had a halogen, a precursor or a large ligand, or was on Mo or a compound.", "That check is of clean faces. Among spectators only two values were checked, water's binding among O on Ru and CO's barrier to burning among O on Rh (with 0.44 of a layer, against the measured 0.5), and the mean absolute error was 0.18 eV (20% of the mean size) in rev-vdW-DF2, 0.33 (37%) in r²SCAN+rVV10, 0.18 (21%) in optB88-vdW and 0.27 (30%) in RPBE. These are too few for a pass.", "A lower arrangement may exist. A fragment that is no step's reactant has seldom had such a start.", "Of 161 random states and tops on covered faces, a search twice as long from another seed found one lower by over 0.1 eV for 29 (18%), by 1.12 eV at most, and only a higher one for 25. It found one for 1 of the 2 that had none.", "In 14 random cases with no spin in the narrower cells, VASP's r²SCAN+rVV10 gave the saddles' heights over their two ends within 0.008 eV of this program's on average (1.0% of their mean size), and 0.04 eV at worst."], "search": "The learned potential PET-MAD relaxed 68 starts, and then 32 changes to the lowest. Some were set aside, as one of the slab's atoms left its site (17 starts); a spectator broke up (10 starts); a spectator rose out of contact with the slab (6 starts). Another learned potential relaxed the lowest again. DFT relaxed 5 of the proposed structures.", "reaction": "CH3(g) → CH3*", "its_energy_eV": {"covered": {"rev-vdW-DF2": -1.52, "r²SCAN+rVV10": -1.33, "optB88-vdW": -1.51, "RPBE": -0.62, "range": "0.90 eV, 72% of their mean size (0.19 eV without RPBE)", "signs": "agree"}, "clean": {"rev-vdW-DF2": -1.94, "r²SCAN+rVV10": -1.76, "optB88-vdW": -1.95, "RPBE": -1.61}}, "rise_from_the_clean_face_eV": {"rev-vdW-DF2": 0.42, "r²SCAN+rVV10": 0.43, "optB88-vdW": 0.43, "RPBE": 0.98, "range": "0.56 eV, 99% of their mean size (0.01 eV without RPBE)", "signs": "agree"}, "in_rev-vdW-DF2": {"bonded": "C to 1 Al", "bonded_on_the_clean_face": "C to 1 Al", "bonds_to_the_slab_Å": {"C1–Al(s)": [2.03]}, "own_bonds_Å": {"C1–H2": 1.1, "C1–H3": 1.1, "C1–H4": 1.1}, "bader_charge_e": -0.67, "bader_charges_e": {"C1": -0.65, "H2": -0.02, "H3": 0.01, "H4": -0.01}, "work_function_eV": {"the_layer_alone": 4.43, "with_it": 4.58}, "to_the_nearest_spectators_Å": ["H4–H(l) 1.96", "H2–H(l) 2.06", "H3–H(l) 2.17"], "structure_Å": "C1 0.00 0.00 1.94; H2 0.96 0.43 2.24; H3 -0.79 0.64 2.36; H4 -0.08 -0.98 2.43; Al(s) -0.33 -0.15 -0.06; H(l) -1.94 -1.48 2.08; H(l) 1.77 1.86 0.97; H(l) -0.89 2.79 2.10"}, "doubts": ["Some of these results are doubtful; see the notes after them."], "notes_on_the_results": {"doubts": ["CH3*, with the layer, moves an atom of the slab by about 1.57 Å, so it doesn't simply lie on the face as that was cut.", "In rev-vdW-DF2 4 of 5 starts of CH3* didn't stay as they were. The lowest of those moved an atom of the surface by 2.1 Å, 1.25 eV below the given state, which may be short-lived.", "The layer itself may not last. In rev-vdW-DF2 a structure of it in which one of the slab's atoms left its site lay 0.73 eV lower, and was set aside."]}, "run_times": ["a search for a fragment's layers with the learned potential PET-MAD (172 atoms): 10,396 s on 16 vCPUs (AMD EPYC).", "anneals by molecular dynamics, and relaxations with a learned potential, and not DFT (132 atoms): 80 s on one shared H100.", "relaxations with a learned potential, and not DFT, 2 runs (132 to 136 atoms): 3 s each on one shared H100.", "rev-vdW-DF2 relaxation of a slab in our DFT code, 10 runs (132 to 136 atoms): 74 to 782 s each on 16 vCPUs (AMD EPYC, Intel Xeon).", "rev-vdW-DF2 single point on a slab in our DFT code, with a search for lower electronic states, 5 runs (132 to 136 atoms): 18 to 466 s each on 16 vCPUs (AMD EPYC, Intel Xeon).", "a search for a fragment's poses with the learned potential PET-MAD (88 atoms): 124 s on 16 vCPUs (AMD EPYC).", "a search for a fragment's poses among spectators with the learned potential PET-MAD (136 atoms): 688 s on 16 vCPUs (AMD EPYC).", "r²SCAN+rVV10 single point on a slab in our DFT code, with a search for lower electronic states, 3 runs (132 to 136 atoms): 167 to 323 s each on 16 vCPUs (AMD EPYC, Intel Xeon).", "optB88-vdW single point on a slab in our DFT code, with a search for lower electronic states, 3 runs (132 to 136 atoms): 51 to 86 s each on 16 vCPUs (AMD EPYC, Intel Xeon).", "RPBE single point on a slab in our DFT code, with a search for lower electronic states, 3 runs (132 to 136 atoms): 39 to 110 s each on 16 vCPUs (AMD EPYC, Intel Xeon).", "rev-vdW-DF2 force constants of an adsorbate by finite differences in our DFT code (136 atoms): 683 s on 16 vCPUs (Intel Xeon)."]}